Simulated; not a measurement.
{"formula": "Mg2Sn3", "space_group": "Imma", "property": "Mössbauer parameters", "of": {"nucleus": "119Sn"}, "method": {"name": "r²SCAN", "program": "dft", "known_error": "In our tests its isomer shifts missed 27 measured ones by 0.12 mm/s on average, and its splittings were typically a quarter off, and too large for tin(II)."}, "notes": ["The parameters are for atoms at rest. Velocities are for the γ ray of 23.87 keV. The splitting has the sign of eQVzz, for the excited level's tabulated quadrupole moment Q of −132 mb (Stone, IAEA, INDC(NDS)-0833, 2021). A site's number counts its element's sites in the structure's order.", "The isomer shift is against CaSnO₃ or SnO₂, from the density at the nucleus by a straight line that is fitted to the measured shifts of 27 sites. How well it ranks similar crystals hasn't been tested.", "Spin–orbit coupling is left out, which can move the gradients at and beside Sn. In our tests it moved some heavy elements' by next to nothing, and Bi's in Bi₂Se₃ by over half.", "The remaining notes are on the crystal's structure and ground state.", "r²SCAN puts grey tin, the reference for Sn, about 0.1 eV per atom too far below white tin, the metal (against the real difference in Mehl et al., arXiv:2010.07168). So a metal's formation energy can be about 0.1 eV too high for each Sn atom, as our fit to measured intermetallics also finds, with a wide scatter. That changes its energy above the hull only where elemental Sn is a competing phase."], "values": {"sites": {"Sn1": {"isomer_shift_mm_per_s": 2.53, "quadrupole_splitting_mm_per_s": -0.95, "Vzz_1e21_V_per_m2": 10.7, "asymmetry": 0.67, "Vzz_axis": "at 72° to its shortest bond (to Mg)"}, "Sn2": {"isomer_shift_mm_per_s": 2.55, "quadrupole_splitting_mm_per_s": 0.49, "Vzz_1e21_V_per_m2": -5.68, "asymmetry": 0.49, "Vzz_axis": "along b (towards a neighbouring Sn)"}}, "mean_isomer_shift_mm_per_s": 2.54}, "structure": {"cell": {"a": 4.901, "b": 6.835, "c": 15.197}, "sites": [["Mg", "4e", 0, 0.25, 0.1684], ["Mg", "4e", 0, 0.25, 0.4856], ["Sn", "4a", 0, 0, 0], ["Sn", "8h", 0, 0.0316, 0.6753]], "relaxed_in": "r²SCAN", "starting_structure": "a calculated one from the Alexandria database"}, "ground_state": {"method": "r²SCAN", "program": "dft", "energy_above_hull_meV_per_atom": 150, "magnetic_order": "none"}, "notes_on_the_results": {"notes": ["By Löwdin's projections, Sn1's valence shell holds 1.78 s and 3.23 p electrons, of which the p orbital along the axis of Vzz holds 0.92 electrons, and the two across it 1.16 each on average; Sn2's valence shell holds 1.72 s and 2.96 p electrons, of which the p orbital along the axis of Vzz holds 1.02 electrons, and the two across it 0.97 each on average. These counts move charge from anions to cations, so they compare only between sites with like neighbours, and to about 0.03 electron. In our tests such counts followed large changes of a gradient, but not always those of about 10%. In a few test crystals an s electron was worth about +3.6 mm/s of shift, and a p electron −0.4.", "The remaining notes are on the crystal's structure and ground state.", "The crystal's relaxation began in space group C2/c with 10 atoms in the primitive cell, and ended within 0.03 Å of the higher symmetry of space group Imma."]}, "run_times": {"this_property": ["r²SCAN single point with electric field gradients, 2 runs (10 atoms): 10 s (960 k-points) and 20 s (1,536 k-points) on 16 vCPUs (AMD EPYC).", "r²SCAN single point (10 atoms, 432 k-points): 14 s on 16 vCPUs (Intel Xeon).", "Together these used 12 vCPU-minutes."]}}